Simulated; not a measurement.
{"formula": "H4B2O4", "space_group": "P2_1/c", "property": "the cohesive energy", "method": {"name": "diffusion Monte Carlo on cohesion, starting from the crystal as relaxed in r²SCAN+rVV10", "program": "QMCPACK 4.4.0; Quantum ESPRESSO 7.5", "as_run": ["QMCPACK calculated the energy by diffusion Monte Carlo, with the nodes of LDA's orbitals, for the structure that r²SCAN+rVV10 relaxed, and moved no atom."], "by_quantity": ["cohesive energy: diffusion Monte Carlo"], "in_general": "Fixed-node diffusion Monte Carlo on LDA's orbitals with ccECP pseudopotentials, extrapolated from two supercells and two time steps, without vibrations or spin–orbit coupling. In our tests this set-up missed twelve simple crystals' measurements without zero-point energy (Goldzak et al., 2022) by 0.05 eV per atom on average and 0.12 at most. r²SCAN's average was 0.06. This set-up missed some compounds of Ti or later groups' metals by up to 0.8. Quantum ESPRESSO gives the crystal's orbitals and size corrections, and QMCPACK its energy. The free atoms are QMCPACK's on PySCF's orbitals, or PySCF's alone for H, Li, Be, Na and Mg. Our own scripts extrapolate the energies.", "caveats": ["The error is that of the walks' statistics and of the extrapolation from two supercells to an endless crystal, with an allowance for the fixed nodes and the pseudopotentials. That allowance, 0.06 eV per atom, mostly cancels between two forms of one formula. But a run scatters by about 0.02, or about its statistical error where that is larger, and such scatter doesn't cancel."]}, "notes": ["QMCPACK calculated the energy by diffusion Monte Carlo, with the nodes of LDA's orbitals, for the structure that r²SCAN+rVV10 relaxed, and moved no atom.", "The error is that of the walks' statistics and of the extrapolation from two supercells to an endless crystal, with an allowance for the fixed nodes and the pseudopotentials. That allowance, 0.06 eV per atom, mostly cancels between two forms of one formula. But a run scatters by about 0.02, or about its statistical error where that is larger, and such scatter doesn't cancel. The statistical error is a chosen aim, which longer walks would lower."], "values": {"cohesive_energy_by_diffusion_Monte_Carlo_in_eV_per_atom": 4.72, "correction_by_diffusion_Monte_Carlo_to_the_cohesive_energy_in_eV_per_atom": -0.06}, "structure": {"cell": {"a": 7.065, "b": 7.616, "c": 6.786, "beta": 113.33}, "sites": [["H", "4e", 0.0671, 0.2006, 0.0598], ["H", "4e", 0.2038, 0.5655, 0.6979], ["H", "4e", 0.3318, 0.6195, 0.3494], ["H", "4e", 0.3795, 0.1602, 0.8818], ["B", "4e", 0.0787, 0.5767, 0.0863], ["B", "4e", 0.4249, 0.0823, 0.4221], ["O", "4e", 0.0525, 0.7453, 0.5624], ["O", "4e", 0.2474, 0.0556, 0.2429], ["O", "4e", 0.2478, 0.5224, 0.2607], ["O", "4e", 0.4785, 0.2465, 0.9762]], "relaxed_in": "r²SCAN+rVV10", "starting_structure": "a measured one from the Crystallography Open Database"}, "notes_on_the_results": {"notes": ["Cohesive energy by diffusion Monte Carlo: 4.72 ± 0.07 eV per atom, from free atoms with the same pseudopotentials, without zero-point motion.", "r²SCAN+rVV10 itself gives 4.78 eV per atom, so the correction by diffusion Monte Carlo is −0.06 ± 0.07.", "The walks were in supercells of 40 and 120 atoms at a time step of 0.025 Ha⁻¹, and in the smaller at 0.05 too. Their cohesive energies were first corrected in LDA, by +0.002 and +0.000 eV per atom for their k-points, and by −0.158 and −0.053 for their size, after Kwee, Zhang and Krakauer (2008). The extrapolation to an endless crystal then changes the larger's by +0.014, and that to no time step by −0.037. The walks' statistics alone give an error of 0.012."], "on_the_method": {"uncertainty_of_the_calculation": {"cohesive energy": "0.07 eV per atom"}}}, "run_times": {"this_calculation": ["Quantum ESPRESSO, LDA ground states without and with the KZK finite-size correction (40 atoms, 4×4×4 k-mesh, 420 Ry cutoff): 16 min on 32 vCPUs (Intel Xeon)."]}}